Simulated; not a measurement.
{"formula": "Bi2(SeO3)3", "space_group": "P2_1/c", "property": "point defect", "of": {"defect": "interstitial O"}, "method": {"name": "DD-RSH-CAM supercell at one k-point, with the atoms held where r²SCAN left them after a search in PBEsol, and corrected for its size", "program": "VASP 6.6.1, with our DFT code for the band gap and the permittivities, and pydefect 0.10.1 for the correction", "known_error": "This sort of defect wasn't checked systematically, but donors' levels deeper than 0.1 eV were 0.4 eV from measured ones on average, and anion vacancies' 0.2 eV."}, "notes": ["Charges from 0 to −2 were calculated, in a supercell of 112 atoms whose images lie 9.5 Å apart. There, at one mean-value k-point, away from Γ, VASP relaxed nine defect structures with PBEsol, and then, with r²SCAN, the best at each charge that the defect held. A relaxation stops, often at its first step in the second functional, once it is predicted to gain under 4 meV more in the first or 8 meV in the second, and that gain is counted. One that runs out of steps may have up to 50 meV left. The size correction (after Kumagai and Oba) uses a static permittivity of 15 to 26 by axis.", "Only its likeliest places were calculated, so a lower one may have been missed. Only the nearest neighbours are listed, so longer bonds may be left out.", "In our tests on nine oxides of Zn, Cd or main-group metals, DD-RSH-CAM's gap was always wider than the measured one, by 0.7 eV on average. So this gap may be too wide, and levels may lie nearer one edge or both than is given.", "The remaining notes are on the crystal's structure and ground state.", "With spin–orbit coupling a gap in r²SCAN is usually too narrow, so it needn't be nearer the real one than the gap without."], "caution": "Some of these results are doubtful; see the notes after them.", "values": {"host_band_gap_eV": 5.86, "stable_charges": [0, -2], "further_charges_may_be_stable": true, "transition_levels": [{"charges": "0/-2", "above_valence_band_eV": 3.78, "below_conduction_band_eV": 2.08}]}, "structure": {"cell": {"a": 13.543, "b": 4.735, "c": 15.402, "beta": 117.67}, "sites": [["Bi", "4e", 0.1534, 0.1377, 0.3439], ["Bi", "4e", 0.3313, 0.1332, 0.6887], ["Se", "4e", 0.0682, 0.7165, 0.1234], ["Se", "4e", 0.3293, 0.6224, 0.5185], ["Se", "4e", 0.4286, 0.5934, 0.8673], ["O", "4e", 0.0452, 0.6505, 0.7181], ["O", "4e", 0.057, 0.0506, 0.4326], ["O", "4e", 0.1567, 0.0551, 0.6827], ["O", "4e", 0.2131, 0.7039, 0.4109], ["O", "4e", 0.288, 0.6789, 0.6061], ["O", "4e", 0.2976, 0.0359, 0.293], ["O", "4e", 0.3179, 0.2377, 0.0102], ["O", "4e", 0.4127, 0.5573, 0.3395], ["O", "4e", 0.4892, 0.0337, 0.3003]], "relaxed_in": "r²SCAN", "starting_structure": "a measured one from the Crystallography Open Database"}, "ground_state": {"method": "r²SCAN", "program": "our DFT code", "energy_above_hull_meV_per_atom": 0, "magnetic_order": "none"}, "notes_on_the_results": {"notes": ["VASP then ran DD-RSH-CAM on three of the defect's structures and on the perfect cell, with the atoms held. Those are the states that were stable in r²SCAN or might become so, and the hybrid hasn't tested any other charge. The valence-band top is the perfect cell's highest level, moved by r²SCAN's step from its k-point to the true top, and the gap of 5.9 eV is DD-RSH-CAM's by our DFT code. These values leave out spin–orbit coupling, which narrows the ground state's gap by 0.72 eV. DD-RSH-CAM's share of exact exchange falls from 100% at short range to 24% at long range, which is the inverse of the crystal's electronic permittivity, and is half way between at 0.4 Å.", "As the Fermi level rises through the gap, the defect's charge goes from 0 to −2. (0/−2) lies 3.78 eV above the valence-band top and 2.08 eV below the conduction-band bottom. It takes more than one electron at once (negative U), and there the charge −1 lies 1.09 eV higher. No positive state was found to be stable in the gap.", "Counting from the valence-band top, the study from r²SCAN's energies, in HSE06's gap of 4.8 eV, has (0/−2) at 2.68 eV. That puts (0/−2) 2.10 eV below HSE06's conduction-band bottom.", "At a charge of −2, it has 1 Se at 1.77 Å and 1 Bi at 2.35 Å, and one O atom has moved 1.1 Å away from it. At a charge of 0, it has 1 Se at 1.61 Å.", "At a charge of −2, DD-RSH-CAM leaves a force of 2.4 eV/Å, net of any in the perfect cell, on an atom, so that state might gain up to some tenths of an eV by relaxing.", "No run was made at a positive charge, since the search stops where PBEsol shows no level of the defect's own for more holes, so such a state isn't ruled out. Not every starting structure settled in the search for a distortion that traps a hole at a charge of −2, so a lower state at a charge of −1 may have been missed.", "The remaining notes are on the crystal's structure and ground state.", "The ground state's band edges weren't searched for again with spin–orbit coupling, so its gap with that may be too wide.", "Without spin–orbit coupling, a wide gap in r²SCAN of an oxide of Bi is typically within about 10% of the measured edge of absorption."]}, "run_times": {"this_property": ["Our DFT code, r²SCAN DFPT permittivity and Born charges with their ground state (56 atoms, 15 k-points, further k-points of its own for the field's response): 77 s on 16 vCPUs (AMD EPYC).", "Our DFT code, RPA@r²SCAN dielectric matrix at one q-point with its ground state (56 atoms, 2 k-points, 3,649 empty bands, 100 eV screening cutoff): 7.0 min on 16 vCPUs (AMD EPYC).", "Our DFT code, DD-RSH-CAM single point (56 atoms, 8 k-points): 4.5 min on 32 vCPUs (Intel Xeon).", "Our DFT code, DD-RSH-CAM's screened stand-in single point with band energies (56 atoms, 8 k-points, bands at 5 k-points): 8.4 min on 32 vCPUs (Intel Xeon).", "Our DFT code, HSE06 single point with band energies (56 atoms, 8 k-points, bands at 5 k-points): 7.0 min on 32 vCPUs (AMD EPYC).", "Our DFT code, r²SCAN single point with band energies (56 atoms, 30 k-points, bands at 4 k-points): 17 s on 16 vCPUs (AMD EPYC).", "Our DFT code, r²SCAN DFPT Γ-point phonons, permittivity and Born charges with their ground state (56 atoms, 15 k-points, further k-points of its own for the field's response): 7.0 min on 16 vCPUs (AMD EPYC).", "pydefect, finite-size charge corrections, 18 runs: 2 to 9 s each on 4 vCPUs (AMD EPYC), summing to 67 s.", "Its runs, timed or not, include those on the perfect crystal, and the semilocal search for the defect's structures."]}}